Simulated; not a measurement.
{"formula": "Ba2Te2S5", "space_group": "P-1", "property": "orbital make-up of the electronic states", "method": {"name": "r²SCAN+rVV10, with Löwdin's projections of the states", "program": "our DFT code", "known_error": "In our tests on 61 crystals, our DFT code and VASP agreed within 0.05 eV on a centre and 1 point on a share nine times in ten, but another choice of orbitals often changes a share by 10 to 60% of itself, and typically moves a centre by 0.1 eV, or by 0.3 for an early metal's d and 0.7 for a metal's p."}, "notes": ["Our DFT code projects the states on free atoms' orbitals, made orthogonal by Löwdin's method, and our own script averages over energy, so counts and shares are approximate.", "A shell's centre is the mean energy of the middle 80% of its filled states, over all its element's atoms, and its marks are the means around their 10% and 90% points. Its count includes its share of the bonds, so a formally empty shell has one too.", "Energies are from the valence-band top, and states are counted down to −17 eV. A shell may have gaps between its marks, so its centre is a mean and needn't be a level. Weight in a distant band can pull a mark far out, and the centre too.", "The shares of the highest filled and the lowest empty state are means over any states that are degenerate with them. Those within 0.3 eV can differ, since a flatter band nearby can outweigh that state.", "The rest of the states lies in shells that aren't named, such as most elements' outer s, or in no orbital, as between the atoms. Most metals' empty p shells aren't projected on, so their neighbours' counts and shares take in part of that weight.", "The empty d shell of Ba is projected on for the shares, and not for the counts.", "The d shell of Ba is wide enough to take in part of the neighbours' states, so its weight in the filled states can be too high.", "These states are calculated without spin–orbit coupling, which would split Ba 5p and Te 5p.", "The remaining notes are on the crystal's structure and ground state.", "Without spin–orbit coupling, a narrow gap in r²SCAN+rVV10 of a compound of Sb, Te, Hg or Tl can be too wide as well as too narrow."], "structure": {"cell": {"a": 5.632, "b": 6.392, "c": 8.345, "alpha": 68.1, "beta": 76.78, "gamma": 87.16}, "sites": [["Ba", "2i", 0.3455, 0.6521, 0.2206], ["Te", "2i", 0.2084, 0.9063, 0.7143], ["S", "1a", 0, 0, 0], ["S", "2i", 0.1877, 0.5847, 0.6336], ["S", "2i", 0.4119, 0.162, 0.1954]], "relaxed_in": "r²SCAN+rVV10", "starting_structure": "a calculated one from the Alexandria database"}, "values": {"filled_shells": {"Ba 5p": {"electrons_per_atom": 6.0, "centre_eV": -12.64, "lower_mark_eV": -13.4, "upper_mark_eV": -11.9}, "Te 5s": {"electrons_per_atom": 1.8, "centre_eV": -11.82, "lower_mark_eV": -14.8, "upper_mark_eV": -6.1}, "Te 5p": {"electrons_per_atom": 3.5, "centre_eV": null, "lower_mark_eV": null, "upper_mark_eV": -0.5}, "S 3p": {"electrons_per_atom": 4.9, "centre_eV": -2.55, "lower_mark_eV": -5.5, "upper_mark_eV": -1.2}}, "shares_within_0.3_eV_of_the_valence_band_top_percent": {"Te 5p": 47, "S 3p": 42, "Ba 5d": 5, "Te 5s": 1, "the rest": 5}, "shares_within_0.3_eV_of_the_conduction_band_bottom_percent": {"S 3p": 45, "Te 5p": 37, "Ba 5d": 7, "Te 5s": 5, "the rest": 6}, "shares_of_the_highest_filled_state_percent": {"Te 5p": 46, "S 3p": 46, "Ba 5d": 2, "Te 5s": 1, "the rest": 5}, "shares_of_the_lowest_empty_state_percent": {"S 3p": 47, "Te 5p": 35, "Te 5s": 6, "Ba 5d": 4, "the rest": 8}}, "ground_state": {"method": "r²SCAN+rVV10", "program": "our DFT code", "energy_above_hull_meV_per_atom": 82, "magnetic_order": "none"}, "notes_on_the_results": {"notes": ["Part of Te 5p lies far down, among the s bands, which pull its lower mark down to −10.1 eV, and can pull its centre too, which comes out at −4.10 eV, so neither is given as a value.", "The highest energy at which Ba 5p holds most of the states is −11.75 eV, and the next band begins 1.25 eV above that."]}, "run_times": {"this_property": ["Our DFT code, r²SCAN+rVV10 single point with density of states, 2 runs (9 atoms, 120 k-points, 800-point k-mesh for the density of states): 39 to 40 s each on 16 vCPUs (AMD EPYC).", "Of these, the runs added for the analysis of the shells (methods run: r²SCAN+rVV10) used 11 vCPU-minutes.", "Of these, the runs added for the analysis of the band edges (methods run: r²SCAN+rVV10) used 10 vCPU-minutes.", "A calculation may also rest on runs that weren't added for it."]}}